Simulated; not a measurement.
{"material": "amorphous SiO₂/largely crystalline HfO₂ with an oxide layer of 75% Tc and 25% Nb", "family": "dipole layers between amorphous silica and largely crystalline hafnia", "design": {"dopant": "Nb", "codopant": "Tc", "share": 75}, "added_cations_1e14_per_cm2": {"Nb": 1.81, "Tc": 5.44}, "method": "Learned potentials made this structure. NEP89 quenched the two films, and PET-MAD relaxed them, and then, with every mass set to 25 u, melted the middle of the stack at 5000 K, held it at 3200 K for 4.5 ps, cooled it to 1400 K in 9 ps and then to 100 K, and relaxed it. r²SCAN at 500 eV (PAW, Γ point, dipole correction) then relaxed it for up to 12 steps, towards 0.12 eV/Å. Atoms tagged 0 stayed where the potentials put them, and those tagged 2 moved as one body. The undoped stacks' and crystalline oxides' values were calculated beforehand in the DFT code, with the same PAW files. A threshold shift is the vacuum step of a blank, which is the same stack with a layer of HfO₂, less this stack's. In trials with Tc alone, no chain of bonds joined the silica to the hafnia in 8 of 11 cells. The shift of such a cell is that of two separate faces with the oxide between them, and not of a bonded gate stack.", "check_against_measurements": "This method missed its check: for six elements, differences between mean shifts were 0.32 V off, where 0.25 was allowed and predicting no change gives 0.44. That supports a large change's direction, and not its size. The other quantities are unchecked. No measured shift was compared for Nb. No measured shift was compared for Tc.", "limits": "There is no silicon channel, gate metal or fixed charge, and the layer was put at the interface by hand. The potentials have no explicit long-range electrostatics. PET-MAD's energies favour large dipoles more than r²SCAN's do, so it probably exaggerates differences between layers. The slab's free faces can set its gap. The melt's height is fixed by an assumed volume for each oxide, which the added thickness mostly repeats.", "note": "This is one small glass. Its step scatters from glass to glass by 0.6 to 1.2 V, depending on the layer, so only the mean of many is a prediction. A state's shares are as the DFT code divides it among the atoms, and another division would give other shares.", "zero_of_the_shifts": "The blank only adds HfO₂ to HfO₂, which should shift nothing, yet its vacuum step lies 0.26 ± 0.05 V from that of the stack with no layer, for an unknown cause. So the zero of these shifts is unsure by about that much, and those from the blank were mostly more negative than the measured ones.", "r2SCAN": {"vacuum_step_hafnia_less_silica_eV": -1.69, "slab_gap_eV": 0.818, "highest_filled_state_shares": {"O": 0.95, "Si": 0.0, "Hf": 0.05, "Tc": 0.0, "Nb": 0.0}, "lowest_empty_state_shares": {"O": 0.46, "Si": 0.0, "Hf": 0.03, "Tc": 0.51, "Nb": 0.0}, "threshold_shift_V": 0.275, "largest_force_left_eV_per_angstrom": 0.11, "dopants": {"Nb": {"effective_coordination_number": 4.47, "oxygen_bond_angstrom": 1.904, "share_of_its_oxygens_on_Si": 0.18, "share_of_its_oxygens_on_Hf": 0.55}, "Tc": {"effective_coordination_number": 4.15, "oxygen_bond_angstrom": 1.744, "share_of_its_oxygens_on_Si": 0.0, "share_of_its_oxygens_on_Hf": 0.63}}, "Si_O_Si_bridges": 47, "oxygens_on_one_Si": 2, "O_O_bonds": 0}, "structure_from_the_learned_potentials": {"cell_angstrom": [10.5, 10.5, 32.0], "elements": "O O O O O Si Si O Si Si Si O Si Si O O O Si O Si Si O O Si Si Si O O O O O Si O O O O O O O O Si O O O Si O O O O O O O O Si O O O Si Si O Si Si Si O Si O Si O O O O O Hf O O O Hf O Hf O O O O O O O Hf O O O Hf Hf O O O O Hf O O O O O O Hf Hf O Hf O Hf O O Hf O O Hf Hf O O Hf O Hf O Hf O Hf O Hf O O Hf O Hf O O Hf O O O O O O O Hf Hf O O Tc Tc O O O O O O O O O O Tc O O O O O Tc O O O Tc O Nb O O Nb O O Tc O", "tags": "1010110000001111001011010011000100110011101000010101110010110100101101102112222212121122122122212121111111122221112221122112111222121212212112111111111111111111111111111111111111", "positions_angstrom": [[9.87, 7.322, 10.803], [6.463, 9.793, 5.374], [8.34, 5.88, 12.365], [7.145, 3.904, 5.755], [4.085, 1.097, 13.852], [9.352, 0.743, 9.148], [5.062, 9.721, 6.212], [4.737, 3.018, 6.298], [2.286, 0.317, 6.292], [1.471, 7.931, 7.561], [6.609, 5.971, 8.647], [3.157, 4.156, 8.028], [2.155, 5.446, 11.973], [9.684, 5.824, 11.439], [1.229, 8.075, 9.124], [5.629, 5.278, 12.386], [5.326, 6.929, 8.273], [5.747, 4.28, 6.49], [2.602, 6.886, 12.53], [3.699, 2.698, 7.488], [0.277, 8.583, 10.311], [4.881, 3.061, 11.216], [3.79, 0.089, 5.656], [4.732, 3.955, 12.591], [8.681, 3.822, 6.323], [6.807, 9.943, 8.641], [9.92, 9.912, 9.913], [4.098, 8.333, 10.917], [4.597, 8.189, 6.102], [6.177, 4.528, 8.041], [0.676, 4.201, 8.667], [3.925, 2.14, 10.272], [8.748, 3.639, 7.943], [8.982, 10.395, 5.435], [0.536, 5.329, 12.224], [6.838, 5.93, 10.208], [1.889, 9.407, 7.003], [8.011, 6.479, 7.927], [9.783, 2.147, 9.848], [7.711, 0.706, 9.142], [2.152, 4.196, 9.296], [4.516, 2.015, 8.707], [5.326, 3.288, 13.918], [9.978, 0.842, 7.651], [9.97, 1.032, 6.035], [5.452, 10.163, 7.751], [8.366, 7.775, 5.612], [2.447, 2.822, 10.112], [2.732, 6.909, 7.308], [1.365, 8.938, 11.442], [0.962, 0.732, 5.428], [3.223, 9.419, 13.054], [3.632, 0.793, 11.132], [2.797, 8.359, 11.929], [9.45, 2.54, 5.676], [2.49, 1.681, 7.165], [6.453, 7.684, 12.119], [7.912, 9.303, 5.953], [5.642, 8.783, 11.273], [6.455, 9.042, 9.909], [9.066, 6.73, 6.667], [6.827, 6.152, 11.804], [4.341, 6.862, 6.963], [4.889, 5.607, 6.058], [4.129, 0.172, 12.57], [9.337, 5.275, 5.985], [9.747, 3.647, 9.208], [5.618, 10.111, 12.206], [0.046, 7.358, 6.997], [2.372, 5.41, 10.344], [9.317, 4.703, 10.335], [7.828, 9.237, 7.587], [9.524, 9.46, 25.086], [7.435, 5.936, 17.409], [1.336, 0.208, 14.738], [0.136, 0.71, 24.806], [6.855, 7.709, 26.177], [5.704, 2.46, 26.616], [4.264, 2.458, 25.096], [2.896, 9.451, 26.559], [9.174, 9.226, 22.952], [0.452, 5.96, 26.622], [4.021, 8.224, 16.564], [5.704, 5.963, 26.616], [6.8, 5.695, 22.519], [6.588, 10.314, 20.812], [6.856, 4.21, 26.182], [2.894, 5.954, 26.57], [3.92, 9.411, 22.948], [0.137, 4.208, 24.81], [9.521, 2.46, 25.089], [5.252, 6.208, 21.282], [2.858, 0.708, 24.611], [5.384, 4.208, 24.8], [2.895, 2.45, 26.575], [3.892, 0.753, 21.145], [9.522, 5.96, 25.085], [1.388, 9.48, 22.816], [0.452, 2.457, 26.626], [7.346, 7.922, 15.422], [6.66, 2.941, 16.288], [1.01, 4.957, 17.351], [1.64, 5.752, 22.669], [0.224, 6.864, 17.403], [0.129, 5.772, 21.115], [9.245, 10.152, 15.593], [10.33, 9.597, 21.413], [5.385, 7.706, 24.791], [4.267, 5.956, 25.096], [2.862, 7.696, 24.61], [8.143, 2.463, 26.554], [7.907, 7.594, 22.534], [9.16, 8.157, 17.525], [3.874, 4.544, 20.946], [1.604, 7.705, 26.195], [1.602, 4.205, 26.202], [8.112, 4.21, 24.597], [4.058, 5.862, 22.975], [7.451, 1.339, 20.064], [8.111, 0.714, 24.597], [6.852, 0.71, 26.18], [1.689, 2.634, 22.631], [2.432, 7.731, 22.548], [8.143, 9.46, 26.547], [2.564, 0.689, 22.522], [8.696, 8.219, 20.656], [4.843, 9.547, 21.074], [2.859, 4.197, 24.618], [0.453, 9.457, 26.623], [4.269, 9.456, 25.088], [9.877, 6.304, 19.168], [1.604, 0.706, 26.198], [9.494, 2.636, 22.951], [0.14, 7.71, 24.801], [8.018, 4.013, 22.427], [5.704, 9.46, 26.609], [8.144, 5.964, 26.549], [1.42, 4.19, 20.89], [8.114, 7.708, 24.594], [9.354, 6.073, 22.742], [9.46, 3.178, 16.591], [5.382, 0.71, 24.794], [0.101, 2.479, 21.245], [7.601, 9.795, 16.894], [6.881, 6.176, 19.958], [1.94, 7.596, 18.282], [0.435, 3.267, 17.388], [7.881, 6.326, 15.786], [7.114, 5.258, 14.774], [4.957, 4.297, 18.164], [0.265, 2.646, 19.003], [0.88, 10.389, 17.418], [6.288, 0.268, 15.748], [9.243, 0.848, 20.792], [4.02, 2.926, 22.935], [0.889, 8.157, 15.805], [1.128, 0.681, 21.076], [4.203, 2.162, 16.559], [0.459, 9.866, 15.876], [6.961, 2.745, 21.459], [6.778, 8.534, 18.325], [1.526, 2.355, 16.52], [5.544, 1.627, 18.814], [0.813, 7.736, 21.144], [3.675, 7.984, 18.182], [4.094, 9.437, 19.035], [9.628, 6.114, 15.695], [7.464, 3.379, 18.848], [6.04, 3.04, 17.946], [3.129, 4.361, 12.687], [5.243, 1.794, 15.211], [4.578, 6.665, 18.727], [9.338, 4.174, 20.903], [7.996, 7.348, 19.089], [6.068, 8.004, 21.89], [3.71, 7.644, 20.992], [2.858, 4.204, 22.359], [7.998, 0.607, 18.198]]}, "structure_after_r2SCAN": {"cell_angstrom": [10.5, 10.5, 32.0], "elements": "O O O O O Si Si O Si Si Si O Si Si O O O Si O Si Si O O Si Si Si O O O O O Si O O O O O O O O Si O O O Si O O O O O O O O Si O O O Si Si O Si Si Si O Si O Si O O O O O Hf O O O Hf O Hf O O O O O O O Hf O O O Hf Hf O O O O Hf O O O O O O Hf Hf O Hf O Hf O O Hf O O Hf Hf O O Hf O Hf O Hf O Hf O Hf O O Hf O Hf O O Hf O O O O O O O Hf Hf O O Tc Tc O O O O O O O O O O Tc O O O O O Tc O O O Tc O Nb O O Nb O O Tc O", "tags": "1010110000001111001011010011000100110011101000010101110010110100101101102112222212121122122122212121111111122221112221122112111222121212212112111111111111111111111111111111111111", "positions_angstrom": [[9.883, 7.39, 10.836], [6.463, 9.793, 5.374], [8.332, 5.908, 12.36], [7.145, 3.904, 5.755], [4.193, 1.197, 13.979], [9.333, 0.775, 9.139], [5.062, 9.721, 6.212], [4.737, 3.018, 6.298], [2.286, 0.317, 6.292], [1.471, 7.931, 7.561], [6.609, 5.971, 8.647], [3.157, 4.156, 8.028], [2.115, 5.573, 11.924], [9.668, 5.878, 11.424], [1.219, 8.093, 9.125], [5.566, 5.491, 12.343], [5.326, 6.929, 8.273], [5.747, 4.28, 6.49], [2.536, 7.02, 12.488], [3.699, 2.698, 7.488], [0.282, 8.645, 10.305], [4.886, 3.253, 11.148], [3.79, 0.089, 5.656], [4.687, 4.161, 12.498], [8.681, 3.822, 6.323], [6.807, 9.943, 8.641], [9.888, 9.941, 9.902], [4.126, 8.449, 10.991], [4.597, 8.189, 6.102], [6.177, 4.528, 8.041], [0.676, 4.201, 8.667], [3.957, 2.229, 10.278], [8.748, 3.639, 7.943], [8.982, 10.395, 5.435], [0.517, 5.392, 12.209], [6.857, 5.994, 10.206], [1.889, 9.407, 7.003], [8.011, 6.479, 7.927], [9.766, 2.174, 9.854], [7.695, 0.733, 9.11], [2.15, 4.226, 9.29], [4.516, 2.015, 8.707], [5.263, 3.546, 13.853], [9.978, 0.842, 7.651], [9.97, 1.032, 6.035], [5.452, 10.163, 7.751], [8.366, 7.775, 5.612], [2.461, 2.87, 10.13], [2.732, 6.909, 7.308], [1.384, 9.087, 11.396], [0.962, 0.732, 5.428], [3.193, 9.571, 13.093], [3.73, 0.943, 11.238], [2.79, 8.511, 11.948], [9.45, 2.54, 5.676], [2.49, 1.681, 7.165], [6.549, 7.804, 12.132], [7.912, 9.303, 5.953], [5.673, 8.887, 11.331], [6.449, 9.111, 9.944], [9.066, 6.73, 6.667], [6.845, 6.262, 11.792], [4.341, 6.862, 6.963], [4.889, 5.607, 6.058], [4.184, 0.291, 12.676], [9.337, 5.275, 5.985], [9.741, 3.67, 9.209], [5.65, 10.181, 12.305], [0.046, 7.358, 6.997], [2.344, 5.481, 10.301], [9.32, 4.76, 10.311], [7.828, 9.237, 7.587], [8.965, 10.749, 25.376], [7.093, 7.13, 17.665], [1.487, 1.224, 15.061], [-0.422, 1.999, 25.097], [6.296, 8.998, 26.468], [5.145, 3.749, 26.907], [3.706, 3.747, 25.387], [2.337, 10.74, 26.849], [8.624, 10.506, 23.243], [-0.107, 7.249, 26.913], [3.754, 8.867, 17.005], [5.146, 7.252, 26.907], [6.238, 6.985, 22.879], [6.049, 11.627, 21.128], [6.297, 5.499, 26.473], [2.336, 7.243, 26.861], [3.379, 10.69, 23.219], [-0.422, 5.497, 25.1], [8.962, 3.749, 25.379], [4.752, 7.484, 21.588], [2.3, 1.997, 24.902], [4.825, 5.497, 25.091], [2.336, 3.739, 26.866], [3.27, 1.97, 21.358], [8.964, 7.249, 25.376], [0.842, 10.743, 23.111], [-0.107, 3.746, 26.916], [7.226, 9.067, 15.67], [6.101, 3.841, 16.423], [0.63, 6.018, 17.676], [1.102, 6.981, 22.982], [-0.065, 8.0, 17.706], [-0.396, 7.023, 21.447], [9.432, 11.516, 16.266], [9.775, 10.858, 21.715], [4.827, 8.995, 25.081], [3.708, 7.245, 25.386], [2.303, 8.985, 24.901], [7.584, 3.752, 26.845], [7.381, 8.862, 22.816], [8.986, 9.358, 17.914], [3.308, 5.779, 21.278], [1.045, 8.994, 26.486], [1.043, 5.494, 26.492], [7.553, 5.499, 24.888], [3.495, 7.154, 23.254], [6.869, 2.66, 20.328], [7.553, 2.003, 24.888], [6.294, 1.999, 26.47], [1.125, 3.92, 22.96], [1.913, 9.003, 22.833], [7.584, 10.749, 26.837], [2.011, 1.932, 22.808], [8.264, 9.424, 20.959], [4.321, 10.833, 21.33], [2.3, 5.486, 24.908], [-0.106, 10.746, 26.914], [3.71, 10.745, 25.379], [9.498, 7.441, 19.46], [1.045, 1.995, 26.488], [8.924, 3.932, 23.255], [-0.419, 8.999, 25.092], [7.455, 5.309, 22.715], [5.145, 10.749, 26.9], [7.585, 7.253, 26.84], [0.887, 5.424, 21.189], [7.555, 8.997, 24.885], [8.81, 7.341, 23.051], [8.808, 4.601, 17.024], [4.823, 1.999, 25.085], [-0.504, 3.726, 21.559], [7.625, 10.974, 17.309], [6.536, 7.396, 20.37], [1.656, 8.571, 18.734], [-0.17, 4.431, 17.701], [7.608, 7.448, 16.036], [6.852, 6.428, 14.961], [4.103, 5.126, 17.976], [-0.318, 3.837, 19.323], [1.33, 11.45, 17.814], [6.33, 1.13, 15.993], [8.653, 2.151, 21.135], [3.462, 4.179, 23.218], [0.73, 9.304, 16.24], [0.553, 1.967, 21.402], [3.822, 2.674, 16.525], [0.634, 11.073, 16.332], [6.385, 4.068, 21.735], [6.557, 9.688, 18.565], [0.705, 3.353, 16.758], [5.0, 2.582, 18.976], [0.313, 8.977, 21.468], [3.396, 8.868, 18.631], [3.856, 10.423, 19.243], [9.366, 7.252, 16.027], [6.62, 4.566, 19.011], [5.338, 3.986, 17.994], [3.089, 4.499, 12.641], [5.027, 2.304, 15.301], [4.254, 7.56, 19.336], [8.791, 5.448, 21.196], [7.652, 8.45, 19.384], [5.547, 9.273, 22.132], [3.175, 8.91, 21.26], [2.3, 5.44, 22.654], [7.668, 1.866, 18.575]]}, "run_times": ["melt and quench of 2 cells with the learned potential PET-MAD, 64 runs (178 atoms): 2,289 to 5,426 s each on 4 vCPUs (AMD EPYC, Intel Xeon).", "r²SCAN relaxation, 127 runs (178 atoms): 216 to 880 s each on 16 vCPUs (AMD EPYC, Intel Xeon).", "HSE06 single point, 4 runs (178 atoms): 954 to 1,669 s each on 16 vCPUs (AMD EPYC, Intel Xeon)."]}